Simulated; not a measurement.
{"formula": "BaCuIrO5", "space_group": "P-1", "property": "magnetic ground state among collinear orders", "method": {"name": "r²SCAN", "program": "dft", "known_error": "On oxides and halides that come out as metals without a U in our tests, it told rightly whether a magnet has a net moment or is an antiferromagnet in 25 of 44, and gave moments to 32 of 38 that have no magnetic order. Its competing phases and elements may have used any of our builds. Put on one zero, their energies agreed within 0.13 meV per atom in nine of ten, but about one magnetic run in fifty ended in another state."}, "notes": ["The moments are spins alone, and a site's is that within a sphere whose radius is about 0.4 of its atom's shortest bond. That holds only a third to three quarters of a 4d or 5d ion's spin.", "A label such as Ir2 counts that element's sites, in the structure's order.", "The values leave out spin–orbit coupling.", "The polarisation is averaged over about 0.1 eV.", "r²SCAN binds monovalent Cu in oxides too weakly against divalent Cu and the metal, by about 0.1 eV for each Cu atom in our test against measurement. So it makes Cu₂O unstable against CuO and Cu, though the real one is stable.", "Without a U, r²SCAN can turn an insulating oxide or halide with moments into a metal.", "The magnetic orders were compared without spin–orbit coupling, which is strong on Ir, and can change which is lowest.", "r²SCAN can give a metal moments that are too large, or that the real one lacks, and can choose the wrong order."], "caution": "Some of these results are doubtful; see the notes after them.", "structure": {"cell": {"a": 5.619, "b": 6.037, "c": 7.239, "alpha": 110.92, "beta": 96.46, "gamma": 109.18}, "sites": [["Ba", "2i", 0.3612, 0.6935, 0.1744], ["Cu", "2i", 0.2666, 0.6449, 0.6576], ["Ir", "1a", 0, 0, 0], ["Ir", "1b", 0, 0, 0.5], ["O", "2i", 0.0375, 0.1548, 0.7982], ["O", "2i", 0.0638, 0.6973, 0.8457], ["O", "2i", 0.2595, 0.8713, 0.5445], ["O", "2i", 0.2666, 0.3181, 0.5518], ["O", "2i", 0.3617, 0.1866, 0.1145]], "relaxed_in": "r²SCAN", "starting_structure": "a calculated one from the Alexandria database"}, "values": {"magnetic_order": "ferrimagnetic", "kind_of_order_is_decided_in_this_method": false, "net_moment_μB_per_formula_unit": 0.41, "magnetisation_T": 0.046, "site_moments_μB": {"Cu": 0.35, "Ir2": -0.69, "Ir1": 0.55, "O1": -0.05, "O2": 0.18, "O3": -0.03, "O4": -0.14, "O5": 0.18}, "spin_polarisation_at_fermi_level_percent": 23, "with_spin_orbit": null, "without_it_on_the_same_k_points": null, "list_of_orders": [{"order": "the ground state's order (spins opposed in none of the Cu–Cu pairs at 3.07 Å, all of the Cu–Ir2 pairs at 3.36 Å, all at 3.41 Å, none of the Cu–Ir1 pairs at 3.48 Å, all of the Ir1–Ir2 pairs at 3.62 Å and none of the Cu–Ir1 pairs at 3.98 Å)", "energy_meV_per_magnetic_atom": 0}, {"order": "spins opposed in none of the Cu–Cu pairs at 3.07 Å, all of the Cu–Ir2 pairs at 3.36 Å, all at 3.41 Å, none of the Cu–Ir1 pairs at 3.48 Å, all of the Ir1–Ir2 pairs at 3.62 Å and all of the Cu–Ir1 pairs at 3.98 Å", "energy_meV_per_magnetic_atom": 4.9}, {"order": "spins opposed in all of the Cu–Cu pairs at 3.07 Å, all of the Cu–Ir2 pairs at 3.36 Å, none at 3.41 Å, none of the Cu–Ir1 pairs at 3.48 Å, none of the Ir1–Ir2 pairs at 3.62 Å and all of the Cu–Ir1 pairs at 3.98 Å (0.4 μB on Ir)", "energy_meV_per_magnetic_atom": 16.1}, {"order": "Cu opposed to Ir (spins opposed in none of the Cu–Cu pairs at 3.07 Å, all of the Cu–Ir2 pairs at 3.36 Å, all at 3.41 Å, all of the Cu–Ir1 pairs at 3.48 Å, none of the Ir1–Ir2 pairs at 3.62 Å and all of the Cu–Ir1 pairs at 3.98 Å) (0.3 to 0.6 μB on Ir)", "energy_meV_per_magnetic_atom": 18.9}]}, "ground_state": {"method": "r²SCAN", "program": "dft", "energy_above_hull_meV_per_atom": 70}, "notes_on_the_results": {"notes": ["By their coarse meshes of k-points, the list's energies can be several meV off.", "The crystal's relaxation moved far from the starting structure.", "The crystal's relaxation began in space group C2/c with 16 atoms in the primitive cell, and didn't keep that symmetry.", "The magnetic order is undecided, since the lowest states are too close to rank with confidence. One of them has opposed spins and no net moment, and the values are for another. Spins are parallel out to 3.07 Å, and opposed in all of the Cu–Ir2 pairs at 3.36 Å and in all at 3.41 Å. The pairs that O bridges at over 140° are Cu–O–Ir at 3.98 Å (157°), all parallel.", "This is the lowest state found from 26 collinear starts. The list's distances and energies, per Cu or Ir atom, are from rougher runs with fewer k-points, on one structure close to the final one. With the two compared states relaxed and with the full k-points, this state lies 97 meV per Cu or Ir atom below parallel spins. The list leaves out further states, from +22 up.", "This order's structure is far from that of the state with which it's compared, and no relaxation from it ended with parallel spins, so their difference needn't be a coupling of the spins."]}}